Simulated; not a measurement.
{"formula": "FeRu2(CO)6Cl6·8H2O", "space_group": "P-1", "property": "electric field gradients and quadrupole couplings", "method": {"name": "r²SCAN+U+rVV10 (U = 2.5 eV on Fe)", "program": "dft", "known_error": "In our tests on 74 crystals, none a known magnet or with a U, 83 quadrupole couplings lay typically 10% from the measured ones, but small ones can be far off, and in four salts with nearly degenerate d orbitals Fe's Mössbauer splittings were mostly 1.6 to 3 times too large."}, "notes": ["The gradients are for atoms at rest. Vzz is the tensor's principal value of largest size. A coupling is the size of eQVzz/h, for the isotope's tabulated quadrupole moment Q (Stone, IAEA, INDC(NDS)-0833, 2021). A site's number counts its element's sites in the structure's order.", "The gradients are those of the magnetic state, whose order, uneven filling of the orbitals or slight distortion can give a site a gradient or an asymmetry that the structure's symmetry forbids. Where it makes a site's atoms differ, the largest is given. An NQR line leaves out the hyperfine field of that order, which would split it.", "Our tests had no ²H. Where water or a CH₃, NH₃ or NH₄ group turns, a measured coupling is an average, and can be far smaller.", "The remaining notes are on the crystal's structure and ground state.", "In our tests on oxides, the gap in r²SCAN with a U missed measured ones by 0.5 eV on average, and was about as often too wide as too narrow.", "r²SCAN+U+rVV10 can choose the wrong magnetic order, or give one to a crystal that really has none."], "caution": "Some of these results are doubtful; see the notes after them.", "values": {"sites": {"Fe": {"Vzz_1e21_V_per_m2": 19.0, "asymmetry": 0.64}, "Ru": {"Vzz_1e21_V_per_m2": -3.26, "asymmetry": 0.82, "isotope": "101Ru", "quadrupole_coupling_size_MHz": 36.3, "highest_NQR_line_MHz": 9.89}, "H1": {"Vzz_1e21_V_per_m2": 3.76, "asymmetry": 0.11, "isotope": "2H", "quadrupole_coupling_size_MHz": 0.26, "highest_NQR_line_MHz": 0.202}, "H2": {"Vzz_1e21_V_per_m2": 3.88, "asymmetry": 0.11, "isotope": "2H", "quadrupole_coupling_size_MHz": 0.268, "highest_NQR_line_MHz": 0.209}, "H3": {"Vzz_1e21_V_per_m2": 3.0, "asymmetry": 0.16, "isotope": "2H", "quadrupole_coupling_size_MHz": 0.207, "highest_NQR_line_MHz": 0.164}, "H4": {"Vzz_1e21_V_per_m2": 3.21, "asymmetry": 0.13, "isotope": "2H", "quadrupole_coupling_size_MHz": 0.222, "highest_NQR_line_MHz": 0.174}, "H5": {"Vzz_1e21_V_per_m2": 4.31, "asymmetry": 0.11, "isotope": "2H", "quadrupole_coupling_size_MHz": 0.298, "highest_NQR_line_MHz": 0.232}, "H6": {"Vzz_1e21_V_per_m2": 3.91, "asymmetry": 0.11, "isotope": "2H", "quadrupole_coupling_size_MHz": 0.27, "highest_NQR_line_MHz": 0.21}, "H7": {"Vzz_1e21_V_per_m2": 3.8, "asymmetry": 0.1, "isotope": "2H", "quadrupole_coupling_size_MHz": 0.263, "highest_NQR_line_MHz": 0.204}, "H8": {"Vzz_1e21_V_per_m2": 3.61, "asymmetry": 0.12, "isotope": "2H", "quadrupole_coupling_size_MHz": 0.249, "highest_NQR_line_MHz": 0.194}, "C1": {"Vzz_1e21_V_per_m2": -6.65, "asymmetry": 0.03}, "C2": {"Vzz_1e21_V_per_m2": -6.62, "asymmetry": 0.01}, "C3": {"Vzz_1e21_V_per_m2": -6.57, "asymmetry": 0.02}, "O1": {"Vzz_1e21_V_per_m2": -14.4, "asymmetry": 0.74, "isotope": "17O", "quadrupole_coupling_size_MHz": 8.88, "highest_NQR_line_MHz": 2.46}, "O2": {"Vzz_1e21_V_per_m2": -1.63, "asymmetry": 0.24, "isotope": "17O", "quadrupole_coupling_size_MHz": 1.01, "highest_NQR_line_MHz": 0.299}, "O3": {"Vzz_1e21_V_per_m2": -13.6, "asymmetry": 0.79, "isotope": "17O", "quadrupole_coupling_size_MHz": 8.39, "highest_NQR_line_MHz": 2.3}, "O4": {"Vzz_1e21_V_per_m2": -15.2, "asymmetry": 0.71, "isotope": "17O", "quadrupole_coupling_size_MHz": 9.39, "highest_NQR_line_MHz": 2.61}, "O5": {"Vzz_1e21_V_per_m2": -13.2, "asymmetry": 0.78, "isotope": "17O", "quadrupole_coupling_size_MHz": 8.19, "highest_NQR_line_MHz": 2.25}, "O6": {"Vzz_1e21_V_per_m2": -1.87, "asymmetry": 0.1, "isotope": "17O", "quadrupole_coupling_size_MHz": 1.16, "highest_NQR_line_MHz": 0.347}, "O7": {"Vzz_1e21_V_per_m2": -2.33, "asymmetry": 0.27, "isotope": "17O", "quadrupole_coupling_size_MHz": 1.44, "highest_NQR_line_MHz": 0.426}, "Cl1": {"Vzz_1e21_V_per_m2": 14.4, "asymmetry": 0.19, "Vzz_axis": "towards a neighbouring Ru", "isotope": "35Cl", "quadrupole_coupling_size_MHz": 28.4, "highest_NQR_line_MHz": 14.3}, "Cl2": {"Vzz_1e21_V_per_m2": 15.4, "asymmetry": 0.23, "Vzz_axis": "at 83° to the line to its nearest atom, an H", "isotope": "35Cl", "quadrupole_coupling_size_MHz": 30.4, "highest_NQR_line_MHz": 15.3}, "Cl3": {"Vzz_1e21_V_per_m2": 18.4, "asymmetry": 0.08, "Vzz_axis": "towards a neighbouring Ru", "isotope": "35Cl", "quadrupole_coupling_size_MHz": 36.3, "highest_NQR_line_MHz": 18.2}}}, "structure": {"cell": {"a": 6.123, "b": 7.074, "c": 14.734, "alpha": 90.68, "beta": 99.04, "gamma": 115.61}, "sites": [["Fe", "1a", 0, 0, 0], ["Ru", "2i", 0.25, 0.3838, 0.6709], ["H", "2i", 0.046, 0.0345, 0.185], ["H", "2i", 0.0936, 0.5039, 0.1295], ["H", "2i", 0.236, 0.7475, 0.025], ["H", "2i", 0.283, 0.404, 0.0262], ["H", "2i", 0.3329, 0.8702, 0.939], ["H", "2i", 0.3127, 0.1696, 0.1682], ["H", "2i", 0.2726, 0.3528, 0.922], ["H", "2i", 0.3728, 0.6531, 0.1501], ["C", "2i", 0.0949, 0.7829, 0.3411], ["C", "2i", 0.2139, 0.5959, 0.6037], ["C", "2i", 0.2635, 0.2409, 0.5656], ["O", "2i", 0.1594, 0.0476, 0.1432], ["O", "2i", 0.1917, 0.7224, 0.5616], ["O", "2i", 0.2362, 0.5721, 0.0998], ["O", "2i", 0.2256, 0.8522, 0.9828], ["O", "2i", 0.2777, 0.2962, 0.9818], ["O", "2i", 0.2791, 0.1557, 0.5028], ["O", "2i", 0.2991, 0.8927, 0.351], ["Cl", "2i", 0.2728, 0.5747, 0.8145], ["Cl", "2i", 0.3015, 0.1138, 0.7621], ["Cl", "2i", 0.307, 0.4201, 0.3123]], "relaxed_in": "r²SCAN+U+rVV10 (U = 2.5 eV on Fe)", "starting_structure": "a measured one from the Crystallography Open Database"}, "ground_state": {"method": "r²SCAN+U+rVV10", "program": "dft", "energy_above_hull_meV_per_atom": 20, "magnetic_order": "ferromagnetic", "kind_of_order_is_decided_in_this_method": false}, "notes_on_the_results": {"notes": ["By Löwdin's projections, Cl1's p orbital along the axis of Vzz holds 1.69 electrons, and the two across it 1.92 each on average; Cl2's p orbital along the axis of Vzz holds 1.68 electrons, and the two across it 1.92 each on average; Cl3's p orbital along the axis of Vzz holds 1.65 electrons, and the two across it 1.95 each on average. These counts move charge from anions to cations, so they compare only between sites with like neighbours, and to about 0.03 electron. In our tests such counts followed large changes of a gradient, but not always those of about 10%.", "Where the asymmetry is near 1, Vzz's sign and axis say little.", "The remaining notes are on the crystal's structure and ground state.", "The magnetic order is undecided, since the lowest states are too close to rank with confidence.", "The electrons with a U may settle in several states, and this is the lowest that a search found in this cell."]}, "run_times": {"this_property": ["r²SCAN+U+rVV10 single point with electric field gradients (45 atoms, 96 k-points, spin-polarised): 1.9 min on 16 vCPUs (Intel Xeon).", "r²SCAN+U+rVV10 single point (45 atoms, 96 k-points, spin-polarised): 1.8 min on 16 vCPUs (Intel Xeon).", "Together these used 59 vCPU-minutes."]}}